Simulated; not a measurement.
{"formula": "VIr", "space_group": "Cmmm", "property": "magnetic ground state among collinear orders", "method": {"name": "r²SCAN", "program": "dft", "known_error": "On metals of V to Ni other than oxides and halides in our tests, it told rightly whether a magnet has a net moment or is an antiferromagnet in 82 of 96, made strong magnets' net moments 14% too large on average, and gave moments to 13 of 22 that have no magnetic order. Its competing phases and elements may have used any of our builds. Put on one zero, their energies agreed within 0.13 meV per atom in nine of ten, but about one magnetic run in fifty ended in another state."}, "notes": ["The moments are spins alone, and a site's is that within a sphere whose radius is about 0.4 of its atom's shortest bond.", "A label such as V1 counts that element's sites, in the structure's order.", "The values with spin–orbit coupling rest on a further run, with no atom moved and the spins started along c. All the others leave it out.", "A crystal with this formula and space group has been made, but this one began from another, predicted structure, and needn't have the same arrangement of atoms.", "Plain r²SCAN's moments in the antiferromagnetic metals that we tested were about right where the measured ones are large, but 1 to 2 μB too high where those are about 2 μB or less. Plain r²SCAN also gives moments, small or large, to many metals that have no magnetic order."], "caution": "Some of these results are doubtful; see the notes after them.", "values": {"magnetic_order": "antiferromagnetic", "kind_of_order_is_decided_in_this_method": true, "net_moment_μB_per_formula_unit": 0.0, "site_moments_μB": {"V1": [0.13, -0.13], "V2": [0.57, -0.57], "V3": [0.39, -0.39]}, "with_spin_orbit": {"sizes_of_spin_moments_μB": {"V": {"from": 0.2, "to": 0.55}}}, "without_it_on_the_same_k_points": {"sizes_of_spin_moments_μB": {"V": {"from": 0.05, "to": 0.59}}}, "list_of_orders": [{"order": "the ground state's order (spins opposed in half of the V2–V2 pairs at 2.77 Å and all at 6.62 Å)", "energy_meV_per_magnetic_atom": -5.2}, {"order": "parallel spins (0.4 μB on only 1/3 of the V)", "energy_meV_per_magnetic_atom": 0}, {"order": "spins opposed in none of the V2–V2 pairs at 2.77 Å and all at 6.62 Å (0.4 μB on only 1/3 of the V)", "energy_meV_per_magnetic_atom": 0.2}, {"order": "spins opposed in none of the V2–V2 pairs at 2.77 Å and half at 6.62 Å (0.4 μB on only 1/3 of the V)", "energy_meV_per_magnetic_atom": 0.3}]}, "structure": {"cell": {"a": 7.037, "b": 11.211, "c": 2.776}, "sites": [["V", "2a", 0, 0, 0], ["V", "2b", 0.5, 0, 0], ["V", "4i", 0, 0.2241, 0], ["Ir", "8q", 0.2278, 0.372, 0.5]], "relaxed_in": "r²SCAN", "starting_structure": "a calculated one from the Materials Project"}, "ground_state": {"method": "r²SCAN", "program": "dft", "energy_above_hull_meV_per_atom": 20}, "notes_on_the_results": {"notes": ["By their coarse meshes of k-points, the list's energies can be several meV off.", "The crystal lies 20 meV per atom above another structure of this formula, a measured one (COD 2310206) in space group Cmmm too but with its atoms arranged differently.", "Spins are opposed in half of the V2–V2 pairs at 2.78 Å and in half of the V3–V3 pairs at 2.78 Å. DFT often gives a metal weak moments that the real one lacks, so this one's may not be real.", "This is the lowest state found from 14 collinear starts. The list's distances and energies, per magnetic atom, are from rougher runs with fewer k-points, on the structure relaxed from parallel spins. With the two compared states relaxed and with the full k-points, this state lies 6.4 meV per magnetic atom below parallel spins. The list leaves out the state without moments, which lies at +0.8. The atoms that count as magnetic here are 3/4 of the V.", "In its magnetic order, a distortion shifts atoms by up to 0.02 Å, which is averaged out in the structure that is given."]}}